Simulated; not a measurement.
{"formula": "Ba3IrO6", "space_group": "C2/m", "property": "band gap", "method": {"name": "HSE06, without phonons or spin–orbit coupling", "program": "dft", "known_error": "In our one test on a magnet of a 4d or 5d metal HSE06's gap was about 2 eV wider than the measured one, and in 44 magnetic insulators of 3d metals it missed by 0.7 eV on average."}, "notes": ["Whether the gap is direct is judged in the zone of the magnetic cell, which is twice as large as the crystal's primitive cell and folds its bands.", "Spin–orbit coupling, which is left out, may change this gap.", "The remaining notes are on the crystal's structure and ground state.", "The magnetic orders were compared without spin–orbit coupling, which is strong on Ir, and can change which is lowest.", "r²SCAN can choose the wrong magnetic order, or give one to a crystal that really has none."], "structure": {"cell": {"a": 10.491, "b": 6.074, "c": 6.325, "beta": 123.43}, "sites": [["Ba", "2a", 0, 0, 0], ["Ba", "4i", 0.2413, 0, 0.727], ["Ir", "2d", 0, 0.5, 0.5], ["O", "4i", 0.2924, 0, 0.2045], ["O", "8j", 0.054, 0.2756, 0.3451]], "relaxed_in": "r²SCAN", "starting_structure": "a calculated one from the Open Quantum Materials Database"}, "values": {"band_gap_eV": 1.95, "gap_type": "indirect", "least_direct_gap_eV": 2.05, "band_gap_with_spin_orbit_eV": null}, "ground_state": {"method": "r²SCAN", "program": "dft", "energy_above_hull_meV_per_atom": 0, "band_gap_eV": 0.81, "band_gap_with_spin_orbit_eV": 0.68, "magnetic_order": "antiferromagnetic"}, "notes_on_the_results": {"notes": ["HSE06 with spin–orbit coupling isn't set up here for magnets. The change that the coupling makes in r²SCAN would leave a gap of 1.82 eV, but what it does to this partly filled shell there needn't hold in HSE06."]}, "run_times": {"this_property": ["HSE06 single point with band energies (20 atoms, 24 k-points, bands at 4 k-points, spin-polarised): 6.1 min on 16 vCPUs (Intel Xeon)."]}}